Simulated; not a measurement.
{"material": "P-6m2 WN(10-10) on I4/mmm Y₂BiO₂(103)", "family": "joints between two conductors", "design": {"substrate": "Y2BiO2", "film": "WN", "fit": 1}, "method": "One abrupt interface between two stoichiometric slabs in vacuum, at 0 K, with the film strained to the substrate. Indices are on the axes of each space group's standard setting. Each crystal was relaxed beforehand in r²SCAN+rVV10 in VASP. The learned potential PET-MAD ranked its faces and endings, and with D3 chose the arrangement, and but for magnetic metals and some other magnets set the film's thinning and inner displacements and each slab's far face, which DFT holds as they are. r²SCAN+rVV10 in our DFT code (PAW, 480 eV, dipole correction) relaxed up to 6 Å on each side of the interface, and the same atoms of each slab alone, for up to three pairs of endings. The values are those of the pair with the highest work of separation less the cost of its two cuts, which is the potential's less what the bare slabs gain in DFT.", "check_against_measurements": {"summary": "The works were compared with published values for 30 pairs. The 6 pairs of solid elements, whose values rest on estimated surface energies, were 0.27 J/m² off (root mean square), but the 24 of a metal on a carbide, nitride or boride, mostly measured as liquid drops and then raised by 28% (the median by which the solid metals' calculated surface energies exceed their liquids' measured surface tensions), were 1.3 J/m² too high on average, and their differences hardly beat predicting none (1.15 against 1.26 J/m²). The work functions of 41 faces, nearly all of elements, were 0.31 eV off, and 0.11 eV too low on average. Works between other compounds, and the distance, are unchecked. About a fifth of the library was added after this comparison: most of its magnets, ordered alloys and semimetals, every crystal of over 24 atoms, and those with Pr, Nd or a noble gas.", "properties": {"work of separation": {"bar": "missed, with an error in a change of 1.18 J/m², against a bar of 0.45 and 1.44 for predicting no change", "least_change_taken_as_resolved": "1.45 J/m²"}, "contact potential": {"bar": "missed, with an error in a change of 0.41 eV, against a bar of 0.30 and 0.82 for predicting no change", "least_change_taken_as_resolved": "0.45 eV"}}}, "warnings": ["Nothing tests how far the two crystals would react in time, or whether this interface could be grown. Other faces, endings or oxygen contents can give very different values."], "substrate": {"formula": "Y2BiO2", "space_group": "I4/mmm", "lattice_lengths_A": [3.855, 3.855, 13.401], "face": "(103)", "cells_in_the_ending": 1, "outer_planes_before_relaxing": "O, Y₂Bi at 0.7 Å, O at 1.5 Å, O at 2.9 Å", "on_the_relaxed_bare_face": "each element's outermost atom lies at a depth of 0.0 Å for O, 0.7 Å for Y and 0.7 Å for Bi", "bare_work_function_eV": 3.6}, "film": {"formula": "WN", "space_group": "P-6m2", "lattice_lengths_A": [2.845, 2.845, 2.888], "face": "(10-10)", "cells_in_the_ending": 1, "outer_planes_before_relaxing": "N, W at 0.8 Å, N at 2.5 Å", "on_the_relaxed_bare_face": "each element's outermost atom lies at a depth of 0.0 Å for N and 0.7 Å for W", "note": "The lattice lengths are the unstrained crystal's, and the bare levels the strained film's.", "bare_work_function_eV": 5.14}, "fit": "12 cells of WN(10-10) on 3 of Y₂BiO₂(103), with [2-429] along [3-3-1], in 102.4 Å² and 180 atoms; the film is strained by +2.2% and +1.6% in the plane and −1.2% along its normal", "values": {"work_of_separation_J_per_m2": 1.38, "shortest_distance_across_A": 2.04, "contact_potential_eV": 1.54}, "standard_errors": {}, "definitions": {"work_of_separation_J_per_m2": "The energy to part the interface into two relaxed slabs, with the film still strained.", "shortest_distance_across_A": "The shortest distance between an atom of the substrate and one of the film.", "contact_potential_eV": "The film's work function less the substrate's, on the bare faces that join."}, "search": ["the learned potential PET-MAD, with D3's dispersion, relaxed 32 placings, and has a work of separation of 1.31 J/m² for this one", "Y₂BiO₂ ends, before relaxing and in one cell of its face, in O, Y₂Bi at 0.7 Å, O at 1.5 Å, O at 2.9 Å", "WN ends, before relaxing and in one cell of its face, in N, W at 0.8 Å, N at 2.5 Å"], "other_endings": [], "bonding": "shortest distance across 2.04 Å (W–O, the film's atom first); contacts within 1.17 times their covalent radii and 0.7 Å of both atoms' shortest: W–O 2.0 per nm² at 2.04 Å, N–Y 8.8 per nm² at 2.39–2.99 Å", "structure": {"cell_A": [[-5.783, -8.851, 0.0], [5.783, -8.851, 0.0], [0.0, 0.0, 35.84]], "symbols": "O Y Bi Y O O Y Bi Y O O Y Bi Y O O Y Bi Y O O Y Bi Y O O Y Bi Y O O Y Bi Y O O Y Bi Y O O Y Bi Y O O Y Bi Y O O Y Bi Y O O Y Bi Y O W N W N W N W N W N W N W N W N W N W N W N W N W N W N W N W N W N W N W N W N W N W N W N W N W N W N W N W N W N W N W N W N W N W N W N W N W N W N W N W N W N W N W N W N W N W N W N W N W N W N W N W N W N W N W N W N W N W N W N W N", "substrate_atoms": 60, "positions_from_the_learned_potential_A": [[-1.93, -5.18, 6.74], [-0.0, -4.35, 7.43], [3.84, -10.26, 7.55], [-1.93, -7.22, 7.61], [-0.0, -6.39, 8.25], [-1.93, -7.57, 9.75], [-0.0, -6.74, 10.48], [-1.93, -3.82, 10.43], [-0.0, -0.84, 10.44], [3.85, -8.84, 11.17], [0.0, -1.33, 12.61], [3.84, -9.31, 13.32], [-1.9, -6.34, 13.46], [-0.03, -3.38, 13.47], [3.83, -11.35, 14.12], [-0.13, -3.61, 15.71], [3.78, -11.61, 16.4], [-1.98, -8.42, 15.94], [-0.07, -5.73, 16.53], [-2.09, -4.8, 17.26], [1.93, -5.18, 6.74], [-1.93, -13.2, 7.43], [-3.87, -10.26, 7.55], [1.93, -7.22, 7.61], [3.85, -6.39, 8.25], [1.93, -7.57, 9.75], [3.85, -6.74, 10.48], [1.93, -3.82, 10.43], [-1.93, -9.69, 10.44], [-3.86, -8.84, 11.17], [-1.93, -10.18, 12.61], [-3.86, -9.35, 13.32], [1.99, -6.31, 13.39], [-1.9, -12.22, 13.5], [-3.86, -11.41, 14.14], [-1.81, -12.46, 15.75], [-3.87, -11.74, 16.37], [1.95, -8.36, 15.9], [-1.89, -14.57, 16.6], [1.91, -4.99, 16.48], [-0.0, -14.03, 6.74], [1.92, -13.2, 7.43], [-0.02, -10.26, 7.55], [-0.0, -16.07, 7.61], [-3.86, -6.39, 8.25], [-0.0, -16.42, 9.75], [-3.86, -6.74, 10.48], [0.0, -12.67, 10.43], [1.92, -9.69, 10.44], [-0.0, -8.84, 11.17], [1.92, -10.16, 12.59], [0.0, -9.3, 13.32], [-0.09, -15.19, 13.47], [1.92, -12.22, 13.4], [0.02, -11.34, 14.14], [1.93, -12.54, 15.58], [0.08, -11.61, 16.41], [0.05, -17.26, 15.94], [1.94, -14.62, 16.41], [0.21, -13.65, 17.27], [3.43, -7.62, 29.1], [4.88, -9.09, 28.43], [4.87, -7.62, 26.79], [-5.25, -9.09, 25.95], [3.43, -7.62, 24.34], [4.87, -9.09, 23.53], [4.88, -7.61, 21.9], [-5.24, -9.06, 21.16], [3.4, -7.65, 19.56], [4.86, -9.13, 18.83], [3.43, -10.57, 29.1], [-0.91, -3.19, 28.43], [-0.91, -1.72, 26.79], [0.54, -3.19, 25.95], [3.43, -10.57, 24.34], [-0.91, -3.19, 23.53], [-0.91, -1.72, 21.92], [0.53, -3.15, 21.16], [3.43, -10.56, 19.53], [-0.86, -3.09, 18.75], [-2.35, -4.67, 29.1], [-0.91, -6.14, 28.43], [-0.91, -4.67, 26.79], [0.54, -6.14, 25.95], [-2.35, -4.67, 24.34], [-0.91, -6.14, 23.53], [-0.91, -4.66, 21.87], [0.55, -6.14, 21.18], [-2.29, -4.67, 19.29], [-0.74, -6.22, 18.79], [0.54, -10.57, 29.1], [1.99, -12.04, 28.43], [1.98, -10.57, 26.79], [3.43, -12.04, 25.95], [0.54, -10.57, 24.34], [1.98, -12.04, 23.53], [1.98, -10.59, 21.92], [3.43, -12.1, 21.08], [0.56, -10.56, 19.54], [2.0, -11.9, 18.66], [0.54, -13.52, 29.1], [-3.8, -6.14, 28.43], [1.98, -13.52, 26.79], [-2.35, -6.14, 25.95], [0.54, -13.52, 24.34], [-3.8, -6.14, 23.53], [1.99, -13.53, 21.83], [-2.34, -6.09, 21.05], [0.46, -13.53, 19.29], [-3.8, -6.27, 18.73], [0.54, -16.47, 29.1], [-3.8, -9.09, 28.43], [-3.8, -7.62, 26.79], [-2.35, -9.09, 25.95], [0.54, -16.47, 24.34], [-3.8, -9.09, 23.53], [-3.8, -7.59, 21.87], [-2.35, -9.06, 21.16], [0.54, -16.5, 19.47], [-3.8, -9.15, 18.8], [0.54, -1.72, 29.1], [1.99, -3.19, 28.43], [-3.8, -10.57, 26.79], [-2.35, -12.04, 25.95], [0.54, -1.72, 24.34], [1.98, -3.19, 23.53], [-3.8, -10.55, 21.92], [-2.35, -12.0, 21.16], [0.54, -1.7, 19.53], [1.99, -3.17, 18.82], [0.54, -4.67, 29.1], [1.99, -6.14, 28.43], [1.98, -4.67, 26.79], [3.43, -6.14, 25.95], [0.54, -4.67, 24.34], [1.98, -6.14, 23.53], [1.98, -4.66, 21.93], [3.42, -6.14, 21.19], [0.57, -4.67, 19.56], [2.01, -6.15, 18.86], [0.54, -7.62, 29.1], [1.99, -9.09, 28.43], [1.98, -7.62, 26.79], [3.43, -9.09, 25.95], [0.54, -7.62, 24.34], [1.98, -9.09, 23.53], [1.98, -7.62, 21.93], [3.43, -9.12, 21.19], [0.57, -7.65, 19.54], [1.99, -9.11, 18.83], [-2.35, -7.62, 29.1], [-0.91, -9.09, 28.43], [-0.91, -7.62, 26.79], [0.54, -9.09, 25.95], [-2.35, -7.62, 24.34], [-0.91, -9.09, 23.53], [-0.91, -7.61, 21.9], [0.54, -9.11, 21.19], [-2.35, -7.65, 19.46], [-0.88, -9.12, 18.82], [-2.35, -10.57, 29.1], [-0.91, -12.04, 28.43], [-0.91, -10.57, 26.79], [0.54, -12.04, 25.95], [-2.35, -10.57, 24.34], [-0.91, -12.04, 23.53], [-0.9, -10.57, 21.92], [0.55, -12.1, 21.09], [-2.34, -10.55, 19.53], [-0.94, -11.93, 18.76], [-2.35, -13.52, 29.1], [-0.91, -14.99, 28.43], [-0.91, -13.52, 26.79], [0.54, -14.99, 25.95], [-2.35, -13.52, 24.34], [-0.91, -14.99, 23.53], [-0.9, -13.51, 21.88], [0.53, -14.94, 21.06], [-2.37, -13.53, 19.57], [-1.06, -15.09, 18.81]], "relaxed_positions_A": [[-1.93, -5.18, 6.74], [-0.0, -4.35, 7.43], [3.84, -10.26, 7.55], [-1.93, -7.22, 7.61], [-0.0, -6.39, 8.25], [-1.93, -7.57, 9.75], [-0.0, -6.74, 10.48], [-1.93, -3.82, 10.43], [-0.0, -0.84, 10.44], [3.85, -8.84, 11.17], [0.01, -1.3, 12.63], [3.85, -9.29, 13.31], [-1.89, -6.31, 13.45], [-0.03, -3.33, 13.52], [3.83, -11.32, 14.15], [-0.13, -3.61, 15.75], [3.78, -11.58, 16.41], [-1.87, -8.39, 15.97], [-0.07, -5.71, 16.6], [-2.14, -4.77, 17.31], [1.93, -5.18, 6.74], [-1.93, -13.2, 7.43], [-3.87, -10.26, 7.55], [1.93, -7.22, 7.61], [3.85, -6.39, 8.25], [1.93, -7.57, 9.75], [3.85, -6.74, 10.48], [1.93, -3.82, 10.43], [-1.93, -9.69, 10.44], [-3.86, -8.84, 11.17], [-1.93, -10.14, 12.63], [-3.86, -9.3, 13.33], [1.97, -6.31, 13.41], [-1.9, -12.18, 13.54], [-3.86, -11.36, 14.19], [-1.8, -12.45, 15.78], [-3.86, -11.76, 16.4], [2.0, -8.35, 15.98], [-1.88, -14.54, 16.67], [1.91, -5.0, 16.52], [-0.0, -14.03, 6.74], [1.92, -13.2, 7.43], [-0.02, -10.26, 7.55], [-0.0, -16.07, 7.61], [-3.86, -6.39, 8.25], [-0.0, -16.42, 9.75], [-3.86, -6.74, 10.48], [0.0, -12.67, 10.43], [1.92, -9.69, 10.44], [-0.0, -8.84, 11.17], [1.92, -10.14, 12.6], [0.01, -9.27, 13.32], [-0.07, -15.17, 13.47], [1.92, -12.18, 13.43], [0.02, -11.3, 14.17], [1.93, -12.52, 15.61], [0.08, -11.58, 16.43], [-0.11, -17.23, 15.99], [1.94, -14.61, 16.39], [0.24, -13.62, 17.33], [3.42, -7.62, 29.16], [4.86, -9.1, 28.49], [4.86, -7.62, 26.85], [-5.26, -9.09, 26.01], [3.41, -7.62, 24.4], [4.86, -9.09, 23.59], [4.92, -7.61, 21.94], [-5.26, -9.17, 21.24], [3.39, -7.62, 19.59], [4.85, -9.09, 18.87], [3.42, -10.57, 29.16], [-0.92, -3.19, 28.49], [-0.92, -1.72, 26.85], [0.52, -3.19, 26.01], [3.41, -10.57, 24.4], [-0.92, -3.19, 23.59], [-0.95, -1.71, 21.98], [0.51, -3.07, 21.19], [3.42, -10.51, 19.58], [-0.92, -3.0, 18.77], [-2.37, -4.67, 29.16], [-0.92, -6.14, 28.49], [-0.92, -4.67, 26.85], [0.52, -6.14, 26.01], [-2.37, -4.67, 24.4], [-0.92, -6.14, 23.59], [-0.89, -4.64, 21.88], [0.53, -6.22, 21.23], [-2.35, -4.62, 19.34], [-0.76, -6.2, 18.84], [0.52, -10.57, 29.16], [1.97, -12.05, 28.49], [1.97, -10.57, 26.85], [3.42, -12.04, 26.01], [0.52, -10.57, 24.4], [1.97, -12.05, 23.59], [1.97, -10.57, 21.94], [3.4, -12.08, 21.12], [0.52, -10.51, 19.58], [1.97, -11.87, 18.72], [0.52, -13.52, 29.16], [-3.81, -6.14, 28.49], [1.97, -13.52, 26.85], [-2.37, -6.14, 26.01], [0.52, -13.52, 24.4], [-3.81, -6.14, 23.59], [1.97, -13.48, 21.89], [-2.37, -5.99, 21.07], [0.49, -13.48, 19.34], [-3.82, -6.21, 18.78], [0.52, -16.47, 29.16], [-3.81, -9.1, 28.49], [-3.82, -7.62, 26.85], [-2.37, -9.09, 26.01], [0.52, -16.47, 24.4], [-3.81, -9.09, 23.59], [-3.81, -7.54, 21.82], [-2.37, -9.16, 21.24], [0.52, -16.45, 19.55], [-3.82, -9.09, 18.86], [0.52, -1.72, 29.16], [1.97, -3.19, 28.49], [-3.82, -10.57, 26.85], [-2.37, -12.04, 26.01], [0.52, -1.72, 24.4], [1.97, -3.19, 23.59], [-3.81, -10.54, 22.01], [-2.36, -11.92, 21.19], [0.52, -1.66, 19.54], [1.97, -3.07, 18.82], [0.52, -4.67, 29.16], [1.97, -6.14, 28.49], [1.97, -4.67, 26.85], [3.42, -6.14, 26.01], [0.52, -4.67, 24.4], [1.97, -6.14, 23.59], [1.96, -4.66, 21.91], [3.41, -6.21, 21.24], [0.56, -4.65, 19.61], [1.99, -6.19, 18.89], [0.52, -7.62, 29.16], [1.97, -9.1, 28.49], [1.97, -7.62, 26.85], [3.42, -9.09, 26.01], [0.52, -7.62, 24.4], [1.97, -9.09, 23.59], [1.97, -7.62, 22.02], [3.43, -9.06, 21.25], [0.55, -7.62, 19.58], [1.97, -9.07, 18.89], [-2.37, -7.62, 29.16], [-0.92, -9.1, 28.49], [-0.92, -7.62, 26.85], [0.52, -9.09, 26.01], [-2.37, -7.62, 24.4], [-0.92, -9.09, 23.59], [-0.98, -7.6, 21.94], [0.51, -9.04, 21.25], [-2.36, -7.6, 19.54], [-0.91, -9.09, 18.87], [-2.37, -10.57, 29.16], [-0.92, -12.05, 28.49], [-0.92, -10.57, 26.85], [0.52, -12.04, 26.01], [-2.37, -10.57, 24.4], [-0.92, -12.05, 23.59], [-0.89, -10.56, 21.97], [0.54, -12.08, 21.12], [-2.36, -10.5, 19.55], [-0.93, -11.84, 18.78], [-2.37, -13.52, 29.16], [-0.92, -15.0, 28.49], [-0.92, -13.52, 26.85], [0.52, -14.99, 26.01], [-2.37, -13.52, 24.4], [-0.92, -15.0, 23.59], [-0.95, -13.49, 21.89], [0.52, -14.84, 21.08], [-2.41, -13.5, 19.62], [-1.07, -15.05, 18.86]], "largest_force_eV_per_A": 0.032}, "run_times": ["structure search with the learned potential PET-MAD and D3 (180 atoms): 305 s on 16 vCPUs (AMD EPYC).", "r²SCAN+rVV10 relaxation of a slab in our DFT code, 3 runs (60 to 180 atoms): 44 to 784 s each on 16 vCPUs (AMD EPYC).", "r²SCAN+rVV10 single point of a slab in our DFT code (180 atoms): 214 s on 60 vCPUs (Intel Xeon).", "r²SCAN+rVV10 single point of a slab in our DFT code, 2 runs (60 to 120 atoms): 47 to 88 s each on 16 vCPUs (Intel Xeon)."]}